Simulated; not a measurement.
{"formula": "Li4PtTiO6", "space_group": "C2", "property": "Bader charges", "method": {"name": "r²SCAN, with Bader's analysis of the density", "program": "our DFT code", "known_error": "In our tests on over 100 crystals, our DFT code's and VASP's mean charges of an element differed by 0.01 e in the median, and by about 0.3 e at most, in perchlorates, where our DFT code's match a calculation with all the electrons."}, "notes": ["A Bader charge is not an oxidation state: in a salt it's usually smaller, and in an alloy it also counts how the atoms share the space.", "Our own script averages the atoms' charges, and gives any maximum of the density on a bond between two like atoms of a non-metal or metalloid to those atoms.", "The values leave out spin–orbit coupling.", "The remaining notes are on the crystal's structure and ground state.", "In our tests on compounds of Rh, Ir, Pd, Pt or Au with oxygen or a halogen, the gap in r²SCAN was typically 30 to 50% narrower than HSE06's, which may itself be too wide."], "structure": {"cell": {"a": 5.071, "b": 8.776, "c": 5.113, "beta": 109.34}, "sites": [["Li", "2a", 0, 0, 0], ["Li", "2a", 0, 0.319, 0], ["Li", "2a", 0, 0.6524, 0], ["Li", "2b", 0, 0.1582, 0.5], ["Pt", "2b", 0, 0.4911, 0.5], ["Ti", "2b", 0, 0.825, 0.5], ["O", "4c", 0.2307, 0.662, 0.7358], ["O", "4c", 0.2421, 0.8295, 0.2679], ["O", "4c", 0.2455, 0.9815, 0.7336]], "relaxed_in": "r²SCAN", "starting_structure": "a calculated one from the Open Quantum Materials Database"}, "values": {"mean_charges_e": {"Li": 0.9, "Pt": 1.49, "Ti": 2.32, "O": -1.24}, "mean_basin_volumes_Å3": {"Li": 2.9, "Pt": 12.3, "Ti": 6.7, "O": 12.8}}, "ground_state": {"method": "r²SCAN", "program": "our DFT code", "energy_above_hull_meV_per_atom": 15, "magnetic_order": "none"}, "run_times": {"this_property": ["Our DFT code, r²SCAN single point with Bader charges (12 atoms, 360 k-points): 21 s on 4 vCPUs (AMD EPYC)."]}}